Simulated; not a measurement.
{"formula": "C9H7FO2S", "space_group": "P-1", "property": "orbital make-up of the electronic states", "method": {"name": "r²SCAN+rVV10, with Löwdin's projections of the states", "program": "our DFT code", "known_error": "In our tests on 61 crystals, our DFT code and VASP agreed within 0.05 eV on a centre and 1 point on a share nine times in ten, but another choice of orbitals often changes a share by 10 to 60% of itself, and typically moves a centre by 0.1 eV, or by 0.3 for an early metal's d and 0.7 for a metal's p."}, "notes": ["Our DFT code projects the states on free atoms' orbitals, made orthogonal by Löwdin's method, and our own script averages over energy, so counts and shares are approximate.", "A shell's centre is the mean energy of the middle 80% of its filled states, over all its element's atoms, and its marks are the means around their 10% and 90% points. Its count includes its share of the bonds, so a formally empty shell has one too.", "What a shell has below the lowest energy that is counted, as in the 2s bands of N, O and F, is left out, so its count can be short.", "Energies are from the valence-band top, and states are counted down to −12 eV. A shell may have gaps between its marks, so its centre is a mean and needn't be a level. Weight in a distant band can pull a mark far out, and the centre too.", "The shares of the highest filled and the lowest empty state are means over any states that are degenerate with them. Those within 0.3 eV can differ, since a flatter band nearby can outweigh that state.", "The rest of the states lies in shells that aren't named, such as most elements' outer s, or in no orbital, as between the atoms.", "The remaining notes are on the crystal's structure and ground state.", "In a crystal of molecules, the gap in r²SCAN+rVV10 was typically 35 to 45% narrower than by G₀W₀ in our tests."], "values": {"filled_shells": {"C 2p": {"electrons_per_atom": 2.9, "centre_eV": -4.07, "lower_mark_eV": -8.7, "upper_mark_eV": -0.5}, "H 1s": {"electrons_per_atom": 0.7, "centre_eV": -5.65, "lower_mark_eV": -8.9, "upper_mark_eV": -2.6}, "O 2p": {"electrons_per_atom": 4.8, "centre_eV": -2.86, "lower_mark_eV": -6.4, "upper_mark_eV": -1.3}, "S 3p": {"electrons_per_atom": 1.7, "centre_eV": -6.46, "lower_mark_eV": -9.4, "upper_mark_eV": -3.6}, "F 2p": {"electrons_per_atom": 5.3, "centre_eV": -5.4, "lower_mark_eV": -8.8, "upper_mark_eV": -2.6}}, "shares_within_0.3_eV_of_the_valence_band_top_percent": {"C 2p": 87, "F 2p": 7, "O 2p": 4, "the rest": 2}, "shares_within_0.3_eV_of_the_conduction_band_bottom_percent": {"C 2p": 78, "S 3p": 6, "O 2p": 3, "F 2p": 2, "H 1s": 1, "the rest": 9}, "shares_of_the_highest_filled_state_percent": {"C 2p": 82, "F 2p": 9, "O 2p": 5, "H 1s": 1, "the rest": 3}, "shares_of_the_lowest_empty_state_percent": {"C 2p": 78, "S 3p": 7, "O 2p": 3, "F 2p": 2, "H 1s": 1, "the rest": 9}}, "structure": {"cell": {"a": 7.115, "b": 7.747, "c": 8.446, "alpha": 109.07, "beta": 100.65, "gamma": 104.23}, "sites": [["C", "2i", 0.0093, 0.2569, 0.4146], ["C", "2i", 0.0851, 0.7932, 0.4945], ["C", "2i", 0.1277, 0.307, 0.3051], ["C", "2i", 0.2779, 0.569, 0.8902], ["C", "2i", 0.3424, 0.1414, 0.9559], ["C", "2i", 0.3606, 0.6624, 0.0697], ["C", "2i", 0.3879, 0.6236, 0.7851], ["C", "2i", 0.4241, 0.2313, 0.1372], ["C", "2i", 0.4517, 0.195, 0.85], ["H", "2i", 0.0347, 0.2784, 0.1747], ["H", "2i", 0.1692, 0.8366, 0.4136], ["H", "2i", 0.132, 0.4555, 0.8349], ["H", "2i", 0.2273, 0.4576, 0.3635], ["H", "2i", 0.195, 0.031, 0.898], ["H", "2i", 0.3274, 0.5551, 0.6444], ["H", "2i", 0.3944, 0.1291, 0.7086], ["O", "2i", 0.1572, 0.9598, 0.1755], ["O", "2i", 0.4303, 0.2089, 0.4402], ["S", "2i", 0.2896, 0.1579, 0.272], ["F", "2i", 0.2523, 0.6103, 0.171]], "relaxed_in": "r²SCAN+rVV10", "starting_structure": "a measured one from the Crystallography Open Database"}, "ground_state": {"method": "r²SCAN+rVV10", "program": "our DFT code", "energy_above_hull_meV_per_atom": 367, "magnetic_order": "none"}, "notes_on_the_results": {"notes": ["The remaining notes are on the crystal's structure and ground state.", "Its volume ends 8% smaller than in the measured structure from which it began. The calculation leaves out thermal and zero-point expansion."]}, "run_times": {"this_property": ["Our DFT code, r²SCAN+rVV10 single point with density of states (40 atoms, 4×4×4 k-mesh, 576-point k-mesh for the density of states): 70 s on 16 vCPUs (AMD EPYC)."]}}